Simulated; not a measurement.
{"formula": "NbW4Ir5", "space_group": "P4/mmm", "property": "Bader charges", "method": {"name": "r²SCAN, with Bader's analysis of the density", "program": "our DFT code", "known_error": "In our tests on over 100 crystals, our DFT code's and VASP's mean charges of an element differed by 0.01 e in the median, and by about 0.3 e at most, in perchlorates, where our DFT code's match a calculation with all the electrons."}, "notes": ["Sites are numbered by element in the order of the structure's list, and are given only where an element's atoms differ by 0.05 e or more.", "A Bader charge is not an oxidation state: in a salt it's usually smaller, and in an alloy it also counts how the atoms share the space.", "Our own script averages the atoms' charges, and gives any maximum of the density on a bond between two like atoms of a non-metal or metalloid to those atoms.", "Electrons between the atoms, as in an electride, count as an atom's unless the density has a maximum there.", "The values leave out spin–orbit coupling."], "values": {"mean_charges_e": {"Nb": 1.14, "W": 0.92, "Ir": -0.97}, "charges_of_unlike_sites_e": {"Ir1": -0.92, "Ir2": -1.05, "Ir3": -0.91}, "mean_basin_volumes_Å3": {"Nb": 12.8, "W": 13.1, "Ir": 17.1}}, "structure": {"cell": {"a": 2.776, "c": 19.559}, "sites": [["Nb", "1a", 0, 0, 0], ["W", "2g", 0, 0, 0.2009], ["W", "2g", 0, 0, 0.4004], ["Ir", "1d", 0.5, 0.5, 0.5], ["Ir", "2h", 0.5, 0.5, 0.1049], ["Ir", "2h", 0.5, 0.5, 0.3019]], "relaxed_in": "r²SCAN", "starting_structure": "a calculated one from the Alexandria database"}, "ground_state": {"method": "r²SCAN", "program": "our DFT code", "energy_above_hull_meV_per_atom": 43, "magnetic_order": "none"}, "run_times": {"this_property": ["Our DFT code, r²SCAN single point with Bader charges (10 atoms, 676 k-points): 27 s on 4 vCPUs (Intel Xeon)."]}}